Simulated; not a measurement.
{"formula": "CsLaSnBr6", "space_group": "P312", "property": "band gap", "method": {"name": "HSE06, without phonons or spin–orbit coupling, but for the values that name the coupling", "program": "dft"}, "notes": ["HSE06's band edges were sought on its k-mesh, at points where the ground state's bands lie at or near their edges, and where its own levels pointed to a narrower gap. So a place that symmetry doesn't fix is usually taken from those bands, and is only rough.", "The change that spin–orbit coupling makes to the gap is from HSE06 made self-consistent with it.", "Coordinates of k are in the reciprocal axes of the conventional cell."], "structure": {"cell": {"a": 7.765, "c": 7.274}, "sites": [["Cs", "1a", 0, 0, 0], ["La", "1d", "1/3", "2/3", 0.5], ["Sn", "1f", "2/3", "1/3", 0.5], ["Br", "6l", 0.0022, 0.3876, 0.2641]], "relaxed_in": "r²SCAN+rVV10", "starting_structure": "a calculated one from the Alexandria database"}, "values": {"band_gap_eV": 4.1, "gap_type": "direct", "valence_top_at": "near k = (0.67, −0.33, 0.25)", "conduction_bottom_at": "near k = (0.67, −0.33, 0.25)", "least_direct_gap_eV": 4.1, "band_gap_with_spin_orbit_eV": 3.9, "least_direct_gap_with_spin_orbit_eV": 3.9}, "ground_state": {"method": "r²SCAN+rVV10", "program": "dft", "energy_above_hull_meV_per_atom": 80, "band_gap_eV": 3.36, "band_gap_with_spin_orbit_eV": 3.25, "magnetic_order": "none"}, "notes_on_the_results": {"on_the_method": {"known_error": "In our tests on ten ionic halides to which it gave 4 to 6 eV, HSE06 was 1.1 to 2.6 eV narrower than the measured band gap."}}, "run_times": {"this_property": ["HSE06 single point with band energies, 2 runs (9 atoms): 13 s (12 k-points, bands at 1 k-point) and 23 s (3×3×3 k-mesh, bands at 4 k-points) on 16 vCPUs.", "HSE06+SOC single point with band energies (9 atoms, 12 k-points, bands at 1 k-point): 63 s on 16 vCPUs (AMD EPYC).", "Together these used 26 vCPU-minutes."]}}